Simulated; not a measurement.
{"property": "capture of carriers at a defect's level", "host": "wurtzite AlN", "formula": "AlN", "space_group": "P6_3mc", "defect": "Ge on a site of Al", "symbol": "Ge_Al", "level": "(0/-1)", "series": ["Capture at the levels of Ge_Al in wurtzite AlN", "Capture at the (0/-1) level of Ge_Al in wurtzite AlN, alone and with a neighbouring defect", "Capture at the (0/-1) level of defects on a site of Al in wurtzite AlN", "Capture at the (0/-1) level of Ge on a cation's site, in several hosts"], "method": "Every value is calculated by DFT, and not measured, in our plane-wave PAW DFT code. Each is under its method's name: the screened hybrid HSE06; DD-r²SCAN, which is r²SCAN with a share of 1/ε∞ = 0.236 of unscreened exact exchange; the middle-range hybrid HISS; or plain r²SCAN, whose gap is too narrow. The cell has 160 sites, on r²SCAN's lattice, with one mean-value k-point and smooth cutoffs centred on 480 eV (HSE06 and HISS) and 510 eV (DD-r²SCAN and r²SCAN). Each charge's start came from a search of many sites, shapes and spins in r²SCAN and HSE06, on an earlier build. HSE06 relaxed those starts. To find two states that a downhill path joins, one charge's structure is then given the other charge and relaxed. Each method relaxed both states at those spins, and followed each along the line through the minima, with closed shells kept unpolarised. Lower electronic states were searched for at both minima's structures, and not at the other points. The points take a looser SCF tolerance than the default, which moved a test's energy by under 0.2 meV. Where the carrier leaves its orbital on the defect, the difference of the two curves is extended as a straight line. Levels have Kumagai and Oba's correction (Phys. Rev. B 89, 195205), and count from that method's own band edges. The ions beyond the cell are added, as a second vibration that a point charge displaces, to the relaxation energies, Huang–Rhys factors, light, barriers and cross-sections. Cross-sections follow Alkauskas, Yan and Van de Walle (Phys. Rev. B 90, 075202), on each method's anharmonic curves. All take HSE06's electron–phonon coupling with the bands within 26 meV of the edge, uncorrected for the cell's charge, and a point charge's Sommerfeld factor at HSE06's harmonic mean mass. That analysis is by our own code. There is no spin–orbit coupling, dispersion term, vibrational entropy or narrowing of the gap by vibrations.", "lab_check": {"result": "This kind missed most of the marks that were set before it was compared with measurements. Only its levels passed. The figures are HSE06's, mostly for Si, Ge and GaN, and no gate oxide or silicon nitride was checked.", "levels": "Passed in HSE06 and DD-r²SCAN, and missed in the other two. 55 of 57 were found, and missed by 0.13 eV on average (10% of the gap), and by up to 0.67. DD-r²SCAN's missed by 0.13, HISS's by 0.18 and r²SCAN's by 0.28. Differences within a host missed by 0.14 eV, which is 90% of their mean size, though those over 0.2 eV had the right sign in 93% of pairs. The only three in oxides (Ga₂O₃ and ZnO) were all about 0.4 eV too shallow (34 to 71% of their depth). HSE06's gaps of GaN and AlN are 8% too narrow, and the other hybrids' 5 to 16% too wide. Oxides' gaps may be further off.", "relaxation_energies": "Missed. 20 were too large by 0.17 eV on average (53% of the measured mean), as an offset and not a factor, and the other hybrids' were larger still. In GaN about 0.07 eV of that comes from how the measured ones are defined. Changes within a host were good to 28%, and those over 0.1 eV had the right sign in 96% of pairs. Ten phonon energies were 37% too low, largely as they leave out the ions beyond the cell.", "light": "Missed. All 16 energies were too low, by 0.45 eV on average (17%; DD-r²SCAN's missed by 12% and HISS's by 11%) and by up to 1.3 in ZnO, though changes over 0.2 eV within a host all had the right sign. Ten widths in GaN were within 11% on average, but their order was unreliable.", "cross_sections": "Missed badly. 30 of 44 got a value. The 16 that release under three times their relaxation energy were off by a median factor of 10, and by up to 10⁵. The other 14 were off by a median factor of about 6,000, and by up to 10¹⁰ or more, nearly all too low, as were all 7 at attractive centres.", "barriers": "Missed. The cross-sections' own had a value for only 11, which missed by 0.02 eV on average, or as much as their size. Of the 16 classical barriers on the curves, 8 were under 0.1 eV, and the rest were 0.12 to 2.3 eV. So a high barrier or a small cross-section here doesn't show that the real capture is slow."}, "known_error": "A random sample, of 69 levels of 25 defects, was repeated in HSE06 in a cell about twice as large, at one k-point. In gaps over 2 eV the levels moved by 0.3% of the gap on average, the relaxation energies by 1.5% of their mean and the barriers by 5% of theirs. In narrower gaps those were 1.3%, 7% and 27%, the last mostly in a few cases. Cross-sections typically moved under twofold, but at worst by over 10⁵ (in Ge). By the later, fuller set of those repeats, about one in nine distances between the minima, and one in seven Huang–Rhys factors, moved by 10% or more. Searching 26 crossings in all coordinates changed their barriers by about 20% of their mean, and lowered 5 by over 0.1 eV. In a small cell, VASP's HSE06 repeated 172 sums of the two relaxation energies to 0.3% of their mean in the wider gaps, and to 0.5% in the narrower. In one more it ended in another electronic state, and was 55% higher. A barrier that rests on an extended curve is rough. Searching 61 defects again, with three times the random moves, found a lower state at 7 of their 183 stable charges (4%).", "definitions": "Q is the mass-weighted distance along the straight line from the higher charge's minimum (x = 0) to the lower's (x = 1). A charge's relaxation energy is its energy at the other's structure above its own minimum. Its phonon energy is from the cell's curvature along Q about that minimum, and its Huang–Rhys factor counts the phonons in its relaxation. A barrier on the curves is the least classical energy at which the two states meet, with the carrier at its band's edge. Tunnelling or a crossing off the line can make a real activation energy far lower, and a repulsive centre's field adds to it. Marcus's is (released − λ)²/4λ, for the mean relaxation energy λ, where the two are within twofold. A capture is inverted if it releases more than the final charge's relaxation energy. Light's energies are vertical ones, between the level and that band's edge. They're given where they lie in the gap and both charges keep the carrier on the defect, and don't show that it glows. A width is at half height, for a Gaussian. It takes one vibration along the line for all those in the cell, and so is narrower than they would give wherever soft and stiff ones both take part. A cross-section is for direct capture by many phonons alone, into one final structure, and is the coefficient over √(3kT/m), with the density-of-states mass. It leaves out capture through excited or hydrogen-like states, other vibrations, Auger capture and light, so a real one can be far larger. The carrier is taken to be in its band, though many oxides trap holes by themselves. A host's atom between the sites, with an empty site beside it, has sometimes just swung aside by about 1 Å, with its bonds whole. A small v is a vacancy.", "notes_with_values_in_HSE06_unless_they_name_another_method": ["Some of these results are doubtful; see the notes after them."], "band_gap_eV": {"HSE06": 5.59, "DD-r²SCAN": 6.65, "HISS": 6.62, "r²SCAN": 4.91}, "level_above_valence_band_eV": {"HSE06": 4.29, "DD-r²SCAN": 4.85, "HISS": 4.78, "r²SCAN": 3.75}, "distance_between_the_minima_u½Å": {"HSE06": 4.08, "DD-r²SCAN": 4.22, "HISS": 4.26, "r²SCAN": 3.93}, "longest_move_of_an_atom_Å": {"HSE06": 0.76, "DD-r²SCAN": 0.78, "HISS": 0.79, "r²SCAN": 0.73}, "part_of_each_relaxation_energy_from_ions_beyond_the_cell_eV": 0.2, "states": [{"charge": 0, "net_spin_μB": 1, "structure_in_HSE06": "One Ge lies on a 4-fold site of Al, with 4 N at 1.97 to 1.99 Å.", "relaxation_energy_eV": {"HSE06": 1.4, "DD-r²SCAN": 1.42, "HISS": 1.46, "r²SCAN": 1.33}, "phonon_energy_meV": {"HSE06": 39, "DD-r²SCAN": 41, "HISS": 42, "r²SCAN": 37}, "Huang_Rhys_factor": {"HSE06": 33.0, "DD-r²SCAN": 32.0, "HISS": 32.0, "r²SCAN": 33.0}}, {"charge": -1, "net_spin_μB": 0, "structure_in_HSE06": "One Ge lies on a 4-fold site of Al, with 3 N at 2.01 Å. Of the host's other atoms, these have drawn together: Al–N from 3.08 to 1.97 Å.", "relaxation_energy_eV": {"HSE06": 1.69, "DD-r²SCAN": 1.89, "HISS": 2.02, "r²SCAN": 1.58}, "phonon_energy_meV": {"HSE06": 54, "DD-r²SCAN": 56, "HISS": 57, "r²SCAN": 53}, "Huang_Rhys_factor": {"HSE06": 29.0, "DD-r²SCAN": 32.0, "HISS": 34.0, "r²SCAN": 28.0}}], "electron_capture": {"reaction": "Ge_Al(0) + e⁻ → Ge_Al(-1)", "centre": "neutral", "energy_released_eV": {"HSE06": 1.31, "DD-r²SCAN": 1.8, "HISS": 1.84, "r²SCAN": 1.16}, "barrier_on_the_curves_eV": {"HSE06": 0.07, "DD-r²SCAN": 0.01, "HISS": 0.02, "r²SCAN": 0.07}, "Marcus's_barrier_eV": {"HSE06": 0.01, "DD-r²SCAN": 0.0, "HISS": 0.0, "r²SCAN": 0.02}, "absorbed_light_that_frees_the_carrier_eV": {"HSE06": 2.7, "DD-r²SCAN": 3.22, "HISS": 3.3, "r²SCAN": 2.49}, "doubts_on_the_cross_section": "With the coupling at Ge_Al(0) instead, HSE06 gives 3.1e-15 cm². A value over 1.4e-13 cm² passes what s-wave scattering allows at 300 K, so it only shows that the capture is very fast.", "direct_multiphonon_cross_section_at_300_K_cm²": {"HSE06": 3.5e-14, "DD-r²SCAN": 2.6e-13, "HISS": 2e-13, "r²SCAN": 2.2e-14}, "its_range_among_the_hybrids_in_decades": 0.9, "in_HSE06": {"coupling_eV_per_u½Å": 0.096, "coupling_taken_at": "Ge_Al(-1)", "Sommerfeld_factor_at_300_K": 1.0, "coefficient_at_300_K_cm³_per_s": 7.4e-07, "cross_section_cm²": {"150 K": 3.1e-14, "450 K": 3.8e-14}, "its_activation_energy_near_300_K_eV": 0.01}}, "hole_capture": {"reaction": "Ge_Al(-1) + h⁺ → Ge_Al(0)", "centre": "attractive", "energy_released_eV": {"HSE06": 4.29, "DD-r²SCAN": 4.85, "HISS": 4.78, "r²SCAN": 3.75}, "barrier_on_the_curves_eV": {"HSE06": "over 2.5", "DD-r²SCAN": "over 2.5", "HISS": "over 2.5", "r²SCAN": "over 2.5"}, "Marcus's_barrier_eV": {"HSE06": 1.22, "DD-r²SCAN": 1.54, "HISS": 1.32, "r²SCAN": 0.9}, "emitted_light_eV": {"HSE06": 2.89, "DD-r²SCAN": 3.43, "HISS": 3.32, "r²SCAN": 2.41}, "its_width_at_0_K_eV": {"HSE06": 0.51, "DD-r²SCAN": 0.51, "HISS": 0.52, "r²SCAN": 0.5}, "doubts_on_the_cross_section": "In HSE06 the capture releases over three times its relaxation energy, where one vibration gives far too little, and other routes usually take over. An attractive centre often captures much faster through its hydrogen-like states.", "direct_multiphonon_cross_section_at_300_K_cm²": {"HSE06": "under 1e-24", "DD-r²SCAN": "under 1e-24", "HISS": "under 1e-24", "r²SCAN": "under 1e-24"}, "in_HSE06": {"coupling_eV_per_u½Å": 0.051, "coupling_taken_at": "Ge_Al(0)", "Sommerfeld_factor_at_300_K": 16.0}}, "agreement_between_methods": {"the_level_lies": {"in the gap's upper half": "HSE06, DD-r²SCAN, HISS and r²SCAN"}, "the_lower_barrier_on_the_curves_is": {"the electron's": "HSE06, DD-r²SCAN, HISS and r²SCAN"}, "the_electron's_capture_is": {"not inverted": "HSE06, DD-r²SCAN, HISS and r²SCAN"}, "the_hole's_capture_is": {"inverted": "HSE06, DD-r²SCAN, HISS and r²SCAN"}, "range_of_λ_among_the_hybrids_as_percent_of_its_mean": 12}, "atoms_in_HSE06": {"orbital_that_takes_the_carrier": "By Löwdin's projections at x = 0.43 and one k-point, which can make like atoms differ, it has 32% on Ge1 (mostly s), 21% on N4 (mostly p), 10% on N3 (mostly p) and 10% on N2 (mostly p), and 4% on the half of the atoms that is furthest from the defect.", "bonds_and_near_distances_that_change_most_Å_from_0_to_-1": ["Al4–N4 2.938 → 1.971", "N4–Ge1 1.995 → 2.728", "Al4–N5 1.903 → 2.055", "N4–Al2 1.892 → 1.816", "Al1–N4 1.892 → 1.818", "Al3–N1 1.931 → 1.860"], "columns": "atom | place at x = 0, in Å from the defect's middle | move to x = 1, in Å | moments at x = 0 and 1, in μB | Bader charges likewise", "nearest_atoms": ["Ge1 | 0.00 0.00 0.00 | -0.15 -0.09 0.01 | 0.26 0.00 | 1.57 1.07", "N1 | -1.62 -0.94 -0.62 | -0.13 -0.08 -0.15 | 0.00 0.00 | -2.24 -2.28", "N2 | -0.23 1.82 -0.74 | 0.07 -0.07 -0.02 | 0.14 0.00 | -2.24 -2.27", "N3 | 1.47 -1.11 -0.75 | -0.02 0.09 -0.03 | 0.14 0.00 | -2.24 -2.28", "N4 | -0.20 -0.11 1.98 | 0.04 0.03 0.76 | 0.12 0.00 | -2.25 -2.48", "Al1 | 1.39 -1.00 2.46 | 0.01 0.01 0.10 | 0.01 0.00 | 2.48 2.48", "Al2 | -0.17 1.71 2.47 | 0.01 0.01 0.10 | 0.01 0.00 | 2.48 2.48", "Al3 | -1.68 -0.97 -2.55 | -0.03 -0.02 -0.07 | 0.00 0.00 | 2.48 2.48", "Al4 | -0.17 -0.10 4.92 | 0.01 0.01 -0.21 | 0.01 0.00 | 2.48 2.50", "N5 | -0.17 -0.09 6.82 | 0.01 0.00 -0.06 | 0.00 0.00 | -2.48 -2.47"]}, "curves_in_HSE06": {"columns": "x | Q in u½Å | the cell's energy in eV above its own minimum, of Ge_Al(0) | of Ge_Al(-1). Brackets mark a point that the curve leaves out, as one charge's electrons are changing their state there or before it, and a dash one that wasn't obtained.", "points": ["-0.61 | -2.50 | 2.660 | 4.524", "-0.49 | -2.00 | 1.445 | 3.292", "-0.35 | -1.44 | 0.621 | 2.424", "-0.28 | -1.14 | 0.346 | 2.111", "0.00 | 0.00 | 0.000 | 1.488", "0.14 | 0.58 | 0.043 | 1.291", "0.29 | 1.17 | 0.131 | 1.076", "0.43 | 1.75 | 0.239 | 0.826", "0.57 | 2.33 | 0.375 | 0.555", "0.71 | 2.92 | 0.559 | 0.295", "0.86 | 3.50 | 0.818 | 0.089", "1.00 | 4.08 | 1.195 | 0.000", "1.19 | 4.85 | 2.034 | 0.251", "1.28 | 5.23 | 2.689 | 0.645", "1.39 | 5.66 | 3.781 | 1.462", "1.48 | 6.04 | 5.208 | 2.676"]}, "host_crystal": {"primitive_cell_Å": ["3.1071 0.0000 0.0000", "-1.5536 2.6908 0.0000", "0.0000 0.0000 4.9789"], "supercell_matrix": [[-4, 0, 0], [1, -2, 2], [2, 5, 0]], "nearest_image_Å": 12.4, "means_over_directions_in_r²SCAN": {"optical_permittivity": 4.24, "static_permittivity": 8.23, "mean_longitudinal_optical_phonon_meV": 113}, "masses_of_one_band_and_valley_in_HSE06": {"electron": {"density_of_states": 0.3, "harmonic_mean": 0.3}, "hole": {"density_of_states": 1.6, "harmonic_mean": 0.64}}}, "notes_on_the_results": {"notes_with_values_in_HSE06_unless_they_name_another_method": ["Ge_Al(0) is never the lowest charge (a negative U), by at least 0.48 eV: +1 and -1 are equal at 4.76 eV from the valence band's edge.", "In HSE06 and r²SCAN the bound on the hole's barrier holds only on this straight line. Two parabolas with the mean relaxation energy would cross at under half that height, so a bent path may be far lower.", "In HSE06, DD-r²SCAN, HISS and r²SCAN an atom moves by over 0.6 Å, so one straight vibration describes the change only roughly."]}, "run_times": ["HSE06 relaxation and search for lower electronic states in our DFT code, 3 runs (160 atoms): 16 to 28 s each on one H100.", "HSE06 in our DFT code: both charges' relaxations, the points of both curves, and the searches for lower electronic states (160 atoms): 138 s on one H100.", "HSE06 relaxation of the perfect supercell, and band edges in the primitive cell, in our DFT code (160 atoms): 16 s on one H200.", "HSE06 electron–phonon couplings with the band edges in our DFT code (160 atoms): 79 s on one H100.", "DD-r²SCAN in our DFT code: both charges' relaxations, the points of both curves, and the searches for lower electronic states (160 atoms): 187 s on one H100.", "DD-r²SCAN relaxation of the perfect supercell, and band edges in the primitive cell, in our DFT code (160 atoms): 17 s on one H200.", "HISS in our DFT code: both charges' relaxations, the points of both curves, and the searches for lower electronic states (160 atoms): 193 s on one H100.", "HISS relaxation of the perfect supercell, and band edges in the primitive cell, in our DFT code (160 atoms): 34 s on one H200.", "r²SCAN in our DFT code: both charges' relaxations, the points of both curves, and the searches for lower electronic states (160 atoms): 474 s on 32 vCPUs (Intel Xeon).", "r²SCAN relaxation of the perfect supercell, and band edges in the primitive cell, in our DFT code (160 atoms): 12 s on one H200."]}